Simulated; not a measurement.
{"formula": "Y3Ni2Ag", "space_group": "P4/mmm", "property": "optical response and colour of a metal", "method": {"name": "r²SCAN", "program": "dft", "known_error": "In our tests on 21 metals, its reflectance near 633 nm missed the measured one by 4 percentage points in the median, but by 19 to 28 in copper, TiN and AuAl₂, and in an earlier test by 38 in VN."}, "notes": ["The spectrum is that of independent particles, without local fields or spin–orbit coupling. The free electrons' damping isn't calculated, but taken as 0.1 eV. The transitions between bands are smeared by 0.1 eV, and their lifetimes, which would smooth peaks and dips, are left out.", "A reflectance is a flat surface's at normal incidence, and the colour is that of its mirror reflection in daylight. They and ε are means over polarisations. The film is free-standing and has that mean ε, and the sunlight is AM1.5G. The sphere is far smaller than the wavelength, and a value for a range is a mean over photon energy.", "The lowest plasmon is taken as the first energy at which ε₁ rises through zero with an ε₂ under 2, or under 5 if that zero is sharp. The strongest peak of energy loss can lie far higher. Over 8 eV ε₁ often grazes zero, so the plasmon can be many eV wide, and another zero could have counted. Its energy hasn't been tested against measurement."], "structure": {"cell": {"a": 3.422, "c": 10.579}, "sites": [["Y", "1a", 0, 0, 0], ["Y", "2g", 0, 0, 0.3124], ["Ni", "2h", 0.5, 0.5, 0.1593], ["Ag", "1d", 0.5, 0.5, 0.5]], "relaxed_in": "r²SCAN", "starting_structure": "a calculated one from the Alexandria database"}, "values": {"unscreened_plasma_energy_of_free_electrons_eV": 5.11, "least_unscreened_plasma_energy_over_polarisations_eV": 4.36, "polarisation_of_plasmon_and_onset": "across c", "lowest_plasmon_eV": 12.12, "interband_onset_eV": null, "reflectance_percent": {"450 nm": 39, "550 nm": 41, "633 nm": 46, "650 nm": 48}, "permittivity_at_633_nm": {"ε1": -2.3, "ε2": 8.5}, "interband_ε2": {"0.5 eV": 39, "0.75 eV": 21, "1 eV": 18, "1.25 eV": 15, "1.5 eV": 11, "2 eV": 8.2, "3 eV": 8.0, "5 eV": 9.1}, "plasmonic_quality_−ε1/ε2_at_633_nm": 0.27, "colour_CIELAB": {"L*": 71, "a*": 2, "b*": 3, "C*": 4}, "sunlight_absorbed_by_an_opaque_piece_percent": 41, "daylight_through_a_10_nm_film_percent": 44, "width_of_hyperbolic_range_eV": 0.0, "absorption_of_a_small_sphere_in_water_um2_per_um3": {"400 to 700 nm": 26, "700 to 1350 nm": 8.3}, "mean_interband_ε2_from_800_to_2500_nm": 19}, "ground_state": {"method": "r²SCAN", "program": "dft", "energy_above_hull_meV_per_atom": 43, "magnetic_order": "none"}, "notes_on_the_results": {"notes": ["The free electrons' plasma energy is 5.11 eV (5.4 across c and 4.4 along c). The plasmon is given for light polarised across c, where the crystal conducts best. That polarisation's ε₁ first rises through zero at 2.12 eV, but with an ε₂ of 8.5 that is too damped to count as a plasmon. The lowest zero that is sharp, or has little loss, is the plasmon at 12.12 eV.", "Up to 8 eV, the mean ε₂ of the transitions between bands has a local peak of 11 at 4.7 eV. For light polarised across c, the ε₂ of the transitions between bands is already over 1 at 0.3 eV, the lowest energy that is looked at, so no onset is given. A clear window, in which it stays under 1 just above the plasmon, is looked for only where the plasmon lies under 5 eV.", "At 633 nm, depending on the polarisation, it reflects 44% across c and 51% along c, a contrast of 8 points by the unrounded values.", "Between 0.5 and 5 eV, a small sphere of it in water absorbs with its most prominent peak at 3.12 eV, where its cross-section for each volume is 36 μm² per μm³ and ε is 0.19 + 7.4i for the polarisation that absorbs most. By 5 eV that cross-section has risen further, to 56. The sphere's plasmon needs ε₁ near −3.5 and a small ε₂.", "From 2.13 eV to 2.64 eV, ε₁ is negative for one polarisation and positive for another, and that is the widest of several such stretches. But to count as hyperbolic it has to be larger in size than ε₂ in both, and no such range is 0.05 eV wide. Within that stretch it comes nearest at 2.32 eV, where ε is 0.92 + 9.5i across c and −2.0 + 8.4i along c."]}, "run_times": {"this_property": ["r²SCAN single point with independent-particle optics (6 atoms, 486 k-points, 108 bands, k·p interpolation between the k-points): 58 s on 4 vCPUs (AMD EPYC)."]}}